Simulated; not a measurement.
{"formula": "SrCu3Ag2", "space_group": "P6/mmm", "property": "electric field gradients and quadrupole couplings", "method": {"name": "r²SCAN", "program": "dft", "known_error": "In our tests on 74 crystals, 83 quadrupole couplings of various elements lay typically 10% from the measured ones, and within 25% four times in five, though small ones can be far off."}, "notes": ["The gradients are for atoms at rest. Vzz is the tensor's principal value of largest size. A coupling is the size of eQVzz/h, for the isotope's tabulated quadrupole moment Q (Stone, IAEA, INDC(NDS)-0833, 2021)."], "caution": "Some of these results are doubtful; see the notes after them.", "values": {"sites": {"Sr": {"Vzz_1e21_V_per_m2": 6.44, "asymmetry": 0.0, "isotope": "87Sr", "quadrupole_coupling_size_MHz": 47.5, "highest_NQR_line_MHz": 7.92}, "Cu": {"Vzz_1e21_V_per_m2": 4.58, "asymmetry": 0.51, "Vzz_axis": "at right angles to c", "isotope": "63Cu", "quadrupole_coupling_size_MHz": 24.4, "highest_NQR_line_MHz": 12.7}, "Ag": {"Vzz_1e21_V_per_m2": -9.38, "asymmetry": 0.0}}}, "structure": {"cell": {"a": 5.408, "c": 4.277}, "sites": [["Sr", "1a", 0, 0, 0], ["Cu", "3g", 0.5, 0, 0.5], ["Ag", "2c", "1/3", "2/3", 0]], "relaxed_in": "r²SCAN", "starting_structure": "a calculated one from the Open Quantum Materials Database"}, "ground_state": {"method": "r²SCAN", "program": "dft", "energy_above_hull_meV_per_atom": 101, "magnetic_order": "none"}, "notes_on_the_results": {"notes": ["By Löwdin's projections, Cu's d orbitals hold 9.81 electrons, and dxy + dx²−y² − (dxz + dyz)/2 − dz² is −0.02, with z along the axis of Vzz. These counts move charge from anions to cations, so they compare only between sites with like neighbours, and to about 0.03 electron. A positive imbalance makes Vzz more positive, but uneven p orbitals, which aren't counted, often outweigh it.", "At Sr and Ag, a coarser mesh of k-points may change the gradient by up to a quarter, or by 0.04 × 10²¹ V/m² where it is small."]}, "run_times": {"this_property": ["r²SCAN single point with electric field gradients, 2 runs (6 atoms): 15 s (2,160 k-points) and 24 s (4,275 k-points) on 4 vCPUs (AMD EPYC).", "r²SCAN single point (6 atoms, 972 k-points): 13 s on 4 vCPUs (AMD EPYC).", "Together these used 3.5 vCPU-minutes."]}}